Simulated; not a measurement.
{"formula": "CuNb3O8", "space_group": "P2_1/c", "property": "relaxed structure and formation energy", "method": {"name": "r²SCAN", "program": "dft", "known_error": "On oxides and halides in our tests, it missed measured formation enthalpies by 0.07 eV per atom and volumes by 1% on average. Its competing phases and elements may have used one too. Put on one zero, their energies agreed within 0.13 meV per atom in nine of ten, but about one magnetic run in fifty ended in another state."}, "notes": ["A learned potential took the relaxation's first steps, and DFT finished it. No distortion of lower symmetry was looked for, except any that an order of spins or orbitals brings, so the crystal may be unstable against one.", "The hull is built from a list of measured and predicted phases of these elements, in the same method. Most of those were relaxed by a learned potential and then loosely by DFT, which in a few left the potential's cell as it was.", "In our tests the cohesive energies of 22 transition metals missed by 0.4 eV per atom on average, and a compound carries its elements' errors in proportion.", "A label such as Nb1 counts that element's sites, in the structure's order.", "The formation energy is relative to fcc Cu, bcc Nb and O₂ molecules.", "Our list of phases has no other structure of this formula, so none was compared.", "r²SCAN binds monovalent Cu in oxides too weakly against divalent Cu and the metal, by about 0.1 eV for each Cu atom in our test against measurement. So it makes Cu₂O unstable against CuO and Cu, though the real one is stable.", "r²SCAN puts Cu's and Ag's filled d levels too high, so such a compound's gap is typically 0.8 to 1.5 eV too narrow, and can close."], "values": {"formation_energy_eV_per_atom": -2.573, "energy_above_hull_meV_per_atom": 18, "cohesive_energy_eV_per_atom": 6.4, "band_gap_eV": 0.85, "gap_is_direct": false, "least_direct_gap_eV": 0.93, "density_g_per_cm3": 5.63, "volume_Å3_per_atom": 11.56, "magnetic_order": "none", "dimensions_of_bonding": 3, "is_polar": false, "nearest_neighbours_Å": {"Nb–O": 1.84, "Cu–O": 2.08}, "neighbours": {"Cu": "6 O at 2.08 to 2.37 Å [CuO₆ octahedron, uneven bonds, angles 76 to 105°]", "Nb1": "6 O (5 at 1.84 to 2.06 and 1 at 2.35 Å) [NbO₆ octahedron, uneven bonds, angles 75 to 105°]", "Nb2 and Nb3": "6 O at 1.85 to 2.29 Å [NbO₆ octahedron, uneven bonds, angles 76 to 107°]", "O1, O3 and O7": "2 Nb at 1.87 to 2.06 Å and 1 Cu at 2.08 to 2.30 Å", "O2": "3 Nb (1 at 1.96, 1 at 2.06 and 1 at 2.29 Å)", "O4 and O6": "2 Nb (1 at 1.84 to 1.85 and 1 at 2.12 to 2.14 Å) and 1 Cu at 2.11 to 2.15 Å", "O5": "3 Nb (1 at 1.91, 1 at 2.10 and 1 at 2.35 Å, the nearest two 133° apart)", "O8": "2 Nb at 1.93 and 1.95 Å (136° apart) and 1 Cu at 2.37 Å"}, "shortest_distances_of_other_pairs_Å": {"Nb–Nb": 3.23, "Cu–Nb": 3.23}, "lowest_mixture_of_other_formulas": [{"formula": "Nb2O5", "space_group": "C2/c", "share_of_atoms": 0.875, "formation_energy_eV_per_atom": -2.889, "structure_is_from": "the Materials Project"}, {"formula": "CuO", "space_group": "C2/c", "share_of_atoms": 0.083, "formation_energy_eV_per_atom": -0.771, "structure_is_from": "the Materials Project"}, {"formula": "Cu", "share_of_atoms": 0.042}], "energy_above_that_mixture_meV_per_atom": 18}, "measured": ["Measured: band gap 1.27 eV (powder, optical absorption edge).", "Measured: band gap 1.3 eV (300 K).", "Measured: smallest direct gap 1.45 eV (powder, optical absorption edge).", "Measured: volume 11.67 Å³/atom (diffraction)."], "structure": {"cell": {"a": 7.523, "b": 5.047, "c": 15.314, "beta": 107.35}, "sites": [["Cu", "4e", 0.2409, 0.244, 0.0801], ["Nb", "4e", 0.0164, 0.7448, 0.1645], ["Nb", "4e", 0.2478, 0.7494, 0.4242], ["Nb", "4e", 0.4911, 0.2378, 0.3324], ["O", "4e", 0.0032, 0.0692, 0.0987], ["O", "4e", 0.0849, 0.581, 0.7844], ["O", "4e", 0.1475, 0.0734, 0.4527], ["O", "4e", 0.2349, 0.6025, 0.1549], ["O", "4e", 0.2782, 0.0781, 0.8452], ["O", "4e", 0.3507, 0.6028, 0.5387], ["O", "4e", 0.416, 0.0724, 0.2182], ["O", "4e", 0.4585, 0.5737, 0.8995]], "relaxed_in": "r²SCAN", "before_relaxation": {"source": "a calculated one from the Materials Project", "space_group": "P2_1/c", "cell": {"a": 7.662, "b": 5.101, "c": 15.563, "beta": 107.17}, "sites": [["Cu", "4e", 0.2339, 0.2418, 0.0778], ["Nb", "4e", 0.0171, 0.7404, 0.1649], ["Nb", "4e", 0.2486, 0.7458, 0.4241], ["Nb", "4e", 0.492, 0.2355, 0.3327], ["O", "4e", 0.0027, 0.067, 0.0993], ["O", "4e", 0.0844, 0.585, 0.784], ["O", "4e", 0.1484, 0.0722, 0.4522], ["O", "4e", 0.2338, 0.5978, 0.1534], ["O", "4e", 0.2803, 0.0804, 0.8453], ["O", "4e", 0.348, 0.5996, 0.5389], ["O", "4e", 0.4165, 0.0695, 0.2192], ["O", "4e", 0.4578, 0.5749, 0.9]]}}, "notes_on_the_results": {"notes": ["Through its 6 O, Cu shares edges with 2 Nb, and corners with 8 Nb. Through its 6 O, Nb1 shares edges with 2 Nb, and corners with 3 Cu and 5 Nb (Nb–O–Nb 128 to 137°). Through its 6 O, Nb2 shares edges with 2 Nb, and corners with 4 Cu and 4 Nb (Nb–O–Nb 129 to 136°). Through its 6 O, Nb3 shares edges with 2 Cu, and corners with 1 Cu and 7 Nb (Nb–O–Nb 128 to 137°).", "The relaxed crystal is itself among the listed phases, one from the Materials Project, and the Materials Project or the COD lists a sample in its space group.", "No lower state came from starting with parallel or opposed spins.", "The band gap is indirect, from the zone-boundary point k = (0.5, 0.5, −0.5) to a point near k = (0, 0.26, 0). The least direct gap lies at a point near k = (0, 0.36, 0). Here k is in the reciprocal axes of the conventional cell."]}, "run_times": {"relaxation_and_ground_state": ["The learned potential PET-MAD, first guess at the structure, which DFT may not use (48 atoms): 20 s on 4 vCPUs (Intel Xeon).", "r²SCAN single point, 4 runs (48 atoms): from 10 s (24 k-points, light settings) to 25 s (24 k-points, spin-polarised, light settings) on 16 vCPUs (AMD EPYC), summing to 82 s.", "r²SCAN relaxation (48 atoms, 36 k-points, 7 steps): 29 s on 16 vCPUs (AMD EPYC).", "r²SCAN single point with band energies, 2 runs (48 atoms, 48 k-points): 35 s (bands at 59 k-points) and 53 s (bands at 102 k-points) on 16 vCPUs (AMD EPYC).", "Together these used 54 vCPU-minutes."]}}